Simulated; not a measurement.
{"material": "amorphous As₃₇Te₆₃", "family": "selector and phase-change alloys", "design": {"base": "Te", "second": "As", "second_percent": 37, "third": null, "third_percent": 0, "fourth": null, "fourth_percent": 0}, "nominal_atomic_percent": {"As": 37.0, "Te": 63.0}, "method": "One cell of this glass, which learned potentials quenched from the melt and DFT then relaxed. One cell's values scatter about the glass's. The melts were cooled under a load, which was chosen to bring six trial glasses near their measured densities. So fast a quench leaves more disorder than a real glass has, and the composition may really crystallise or unmix. VASP then calculated the cells in r²SCAN+rVV10 at one k-point, without spin. A cell counts as relaxed if no force is over 0.15 eV/Å. A learned potential proposes how the ions follow a strain or a field, and directions in which it slides are pinned. That can leave one cell's modulus a fifth too high. The moduli are Voigt's averages, an upper bound. Neighbours are counted within 0.4 Å of the sum of their covalent radii but not across four-membered rings, and their means are over the atoms. The mean bond length averages each kind of bond's median. The formation energy is from the elements' crystals and molecules, whose runs had their own cutoff and k-meshes, with no correction. The electrons' responses are plain r²SCAN's. The spectrum is of independent electrons on a finer mesh, with the empty bands raised by HSE06's shift. Tauc's line is fitted where α is 100,000 to 400,000 per cm. The index is at 1550 nm, from that spectrum alone. The index leaves out the defects' absorption, below the Tauc gap or under 0.25 eV in r²SCAN. A nearly gapless cell's index can be a fifth from the others'.", "check_against_measurements": {"summary": "Against measurements on chalcogenide films and glasses, this method's mean error, and its root-mean-square error in a change, were: density 3% low and 4% (32 cases, and 1 with no value); Young's modulus 14% low and 20% (32 cases); index 7% high and 11% (18 cases); dielectric constant κ 4% high and 24% (8 cases, and 2 with no value); Tauc gap 22% low and 29% (27 cases). Over amorphous materials of all sorts, they were 1% high and 2% for 50 bond lengths, and 1% high and 13% for 53 coordination numbers. Between like materials the Tauc gap did no better than predicting no change. There were too few cases to judge dielectric constant κ. No formation energy or thermal conductivity was compared.", "properties": {"density": {"bar": "met", "least_change_taken_as_resolved": "10%"}, "Young's modulus": {"bar": "missed, with an error in a change of 20%, against a bar of 13% and 44% for predicting no change", "least_change_taken_as_resolved": "22%"}, "refractive index": {"bar": "missed, with an error in a change of 11%, against a bar of 3.5% and 22% for predicting no change", "least_change_taken_as_resolved": "13%"}, "mean bond length": {"bar": "missed, with an error in a change of 2.7% among films, against a bar of 2% and 22% for predicting no change", "least_change_taken_as_resolved": "4%"}, "mean coordination number": {"bar": "missed, with an error in a change of 13% (15% among films), against a bar of 10% and 69% for predicting no change", "least_change_taken_as_resolved": "17%"}}, "failed": {"Tauc gap, between like materials": "an error in a change of 29%, against a bar of 9% and 24% for predicting no change"}}, "atoms_in_the_cell": {"As": 38, "Te": 64}, "density_g_per_cm3": 5.351, "youngs_modulus_gpa": 19.039, "mean_coordination": 2.451, "mean_bond_length_angstrom": 2.673, "formation_energy_ev_per_atom": 0.127, "bulk_modulus_gpa": 14.732, "shear_modulus_gpa": 7.41, "failures": [], "structure_from_the_learned_potential": {"cubic_cell_side_angstrom": 14.821, "positions_angstrom": {"As": [[6.355, 2.009, 6.111], [2.523, 12.031, 5.525], [8.132, 11.403, 5.517], [12.073, 0.798, 8.028], [6.239, 10.427, 9.872], [1.958, 13.274, 12.719], [1.394, 6.747, 8.036], [3.712, 11.107, 0.272], [4.308, 5.076, 8.927], [8.483, 13.797, 6.011], [11.925, 10.423, 10.008], [10.755, 10.34, 12.143], [13.269, 8.013, 1.574], [6.301, 7.188, 6.19], [3.774, 7.919, 3.149], [3.142, 0.018, 11.24], [9.466, 5.138, 4.382], [2.949, 10.227, 3.506], [0.071, 0.008, 13.209], [4.732, 11.584, 2.506], [5.381, 1.03, 8.274], [7.536, 8.774, 12.024], [11.257, 6.637, 1.027], [5.415, 4.875, 6.731], [7.071, 5.424, 1.201], [3.833, 7.834, 0.688], [5.079, 12.094, 8.405], [12.465, 11.397, 13.682], [12.351, 11.256, 6.027], [13.125, 14.206, 11.482], [1.01, 10.486, 6.824], [12.109, 3.013, 6.889], [3.103, 13.519, 0.093], [4.197, 10.339, 11.35], [14.157, 6.321, 6.645], [6.21, 8.535, 0.466], [13.358, 3.966, 3.466], [3.581, 2.066, 4.997]], "Te": [[1.278, 7.073, 3.44], [14.015, 6.37, 10.807], [11.144, 7.528, 12.285], [4.442, 5.242, 0.882], [7.392, 3.123, 14.621], [3.317, 4.696, 5.102], [14.117, 9.564, 5.022], [6.8, 4.665, 9.809], [5.492, 13.695, 11.642], [6.259, 14.487, 4.793], [14.099, 1.06, 9.692], [7.492, 13.681, 8.419], [14.52, 1.753, 2.609], [9.352, 12.776, 0.025], [10.602, 0.284, 0.909], [6.937, 4.698, 3.69], [1.043, 13.331, 3.416], [12.414, 3.83, 11.415], [13.907, 13.638, 0.46], [5.471, 14.466, 14.386], [8.251, 1.486, 1.86], [9.76, 1.508, 9.407], [2.849, 8.266, 6.535], [2.617, 11.33, 9.482], [11.857, 4.104, 1.299], [14.616, 3.771, 7.134], [3.258, 2.721, 8.599], [1.64, 3.763, 11.708], [10.78, 4.403, 9.118], [1.101, 10.915, 1.779], [10.324, 12.276, 8.977], [1.185, 0.81, 5.421], [9.025, 7.565, 10.13], [6.591, 9.748, 2.853], [14.095, 11.92, 10.404], [3.651, 2.163, 12.734], [8.96, 7.703, 14.019], [6.255, 10.815, 13.996], [9.361, 12.881, 12.008], [12.37, 6.877, 8.537], [0.627, 8.618, 9.746], [14.683, 10.263, 12.831], [10.085, 1.094, 12.322], [8.905, 2.371, 6.444], [4.236, 1.535, 2.469], [14.71, 7.572, 14.267], [5.76, 6.929, 12.619], [8.872, 6.599, 6.514], [10.048, 7.452, 3.227], [11.876, 10.185, 1.1], [2.502, 14.071, 7.369], [11.849, 13.042, 4.161], [14.504, 3.611, 13.714], [6.671, 1.999, 10.36], [9.66, 11.538, 3.392], [11.949, 1.9, 4.334], [5.059, 10.939, 6.074], [0.903, 5.48, 1.153], [6.208, 7.939, 8.808], [1.949, 2.171, 0.907], [10.0, 3.897, 12.982], [3.329, 7.808, 11.441], [9.246, 10.123, 7.5], [14.119, 12.78, 7.19]]}}, "structure_relaxed_by_dft": {"cubic_cell_side_angstrom": 15.063, "positions_angstrom": {"As": [[6.605, 2.058, 6.389], [2.58, 12.371, 5.78], [8.229, 11.555, 5.672], [12.632, 0.724, 8.344], [6.458, 10.354, 9.736], [2.213, 13.266, 13.069], [1.489, 6.882, 7.947], [4.333, 11.222, 0.21], [4.249, 5.145, 8.936], [8.565, 13.95, 6.317], [12.418, 10.837, 10.107], [10.999, 10.442, 12.11], [13.421, 8.212, 1.597], [6.105, 7.451, 6.206], [3.871, 8.145, 3.045], [3.215, 14.84, 11.458], [9.407, 5.406, 4.529], [3.113, 10.478, 3.439], [0.499, 0.002, 13.564], [5.076, 11.74, 2.528], [5.472, 1.025, 8.466], [8.025, 8.53, 11.967], [11.349, 6.857, 1.229], [5.246, 5.101, 6.643], [7.175, 5.301, 1.17], [4.124, 8.066, 0.592], [5.109, 12.135, 8.58], [12.656, 11.353, 13.692], [12.527, 12.114, 6.232], [13.645, 14.673, 11.928], [1.049, 10.758, 7.002], [12.665, 3.049, 7.3], [3.649, 13.625, 0.061], [4.602, 10.27, 11.555], [14.646, 6.409, 6.376], [6.596, 8.545, 0.614], [13.511, 4.27, 3.641], [3.649, 2.196, 5.122]], "Te": [[1.355, 7.343, 3.096], [13.826, 6.269, 10.182], [11.697, 7.596, 12.272], [4.549, 5.427, 0.744], [6.897, 2.829, 0.136], [3.123, 4.819, 5.075], [14.401, 10.64, 5.006], [6.748, 4.738, 9.882], [5.596, 13.706, 11.637], [6.432, 14.811, 5.036], [14.484, 1.353, 10.117], [7.406, 13.707, 8.653], [14.558, 1.964, 2.994], [9.619, 12.979, 0.083], [10.52, 0.371, 1.101], [6.897, 4.977, 3.735], [0.741, 13.507, 2.423], [11.809, 4.197, 12.09], [14.08, 13.866, 0.344], [5.917, 14.578, 14.237], [8.047, 1.181, 2.061], [9.704, 1.361, 9.984], [2.597, 8.719, 6.509], [2.607, 10.932, 9.982], [11.86, 4.294, 1.527], [0.073, 3.811, 6.821], [3.357, 2.723, 8.675], [1.776, 3.546, 11.881], [10.163, 4.331, 9.891], [1.343, 10.9, 1.527], [10.619, 12.497, 9.113], [1.417, 0.807, 5.605], [9.793, 7.435, 10.168], [6.803, 9.813, 2.985], [14.482, 12.388, 10.796], [3.781, 1.929, 12.966], [9.453, 7.732, 14.075], [6.802, 10.765, 14.301], [9.649, 13.012, 12.319], [12.575, 6.96, 7.818], [0.699, 8.396, 10.003], [14.898, 10.135, 13.005], [9.745, 1.034, 12.822], [9.099, 2.251, 6.978], [4.027, 1.701, 2.608], [14.386, 7.581, 14.327], [6.281, 6.845, 12.932], [8.619, 6.774, 6.675], [10.152, 7.678, 3.446], [12.034, 10.417, 1.008], [2.705, 14.293, 7.575], [11.627, 13.596, 4.256], [14.87, 3.605, 13.83], [6.795, 2.048, 10.524], [9.706, 11.744, 3.489], [11.944, 2.454, 4.797], [4.996, 11.305, 6.132], [1.043, 5.451, 0.97], [5.669, 8.007, 8.793], [1.695, 2.382, 1.123], [9.578, 3.774, 13.682], [3.88, 7.711, 11.747], [9.536, 10.346, 7.601], [14.169, 13.979, 7.111]]}}, "run_times": ["melt and quench on a learned NEP in LAMMPS, and an anneal on PET-MAD-S 1.6, 6 runs (98 to 102 atoms): 731 to 1,128 s each on 4 vCPUs (AMD EPYC, Intel Xeon).", "r²SCAN+rVV10 relaxation in VASP, 6 runs (98 to 102 atoms): 862 to 3,211 s each on 16 vCPUs (AMD EPYC, Intel Xeon).", "r²SCAN response to a field in VASP, 2 runs (98 to 102 atoms): 2,784 to 3,278 s each on 16 vCPUs (AMD EPYC, Intel Xeon).", "r²SCAN+rVV10 force constants in VASP, 2 runs (98 to 102 atoms): 798 to 1,027 s each on 16 vCPUs (AMD EPYC).", "r²SCAN+rVV10 elastic constants in VASP, 6 runs (98 to 102 atoms): 836 to 1,924 s each on 16 vCPUs (AMD EPYC, Intel Xeon).", "HSE06 levels in VASP, 4 runs (98 to 102 atoms): 221 to 502 s each on 16 vCPUs (AMD EPYC).", "r²SCAN optical spectrum in VASP, 4 runs (98 to 102 atoms): 489 to 907 s each on 16 vCPUs (AMD EPYC, Intel Xeon).", "r²SCAN response to a field in VASP, with no result, 2 runs: 191 to 6,419 s each on 16 vCPUs (AMD EPYC)."]}